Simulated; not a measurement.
{"material": "amorphous SiO₂/largely crystalline HfO₂ with an oxide layer of 75% P and 25% Ga", "family": "dipole layers between amorphous silica and largely crystalline hafnia", "design": {"dopant": "P", "codopant": "Ga", "share": 25}, "added_cations_1e14_per_cm2": {"Ga": 1.81, "P": 5.44}, "method": "Learned potentials made this structure. NEP89 quenched the two films, and PET-MAD relaxed them, and then, with every mass set to 25 u, melted the middle of the stack at 5000 K, held it at 3200 K for 4.5 ps, cooled it to 1400 K in 9 ps and then to 100 K, and relaxed it. r²SCAN at 500 eV (PAW, Γ point, dipole correction) then relaxed it for up to 12 steps, towards 0.12 eV/Å. Atoms tagged 0 stayed where the potentials put them, and those tagged 2 moved as one body. The undoped stacks' and crystalline oxides' values were calculated beforehand in the DFT code, with the same PAW files. A threshold shift is the vacuum step of a blank, which is the same stack with a layer of HfO₂, less this stack's. In trials with P alone, no chain of bonds joined the silica to the hafnia in 3 of 16 cells. The shift of such a cell is that of two separate faces with the oxide between them, and not of a bonded gate stack.", "check_against_measurements": "This method missed its check: for six elements, differences between mean shifts were 0.32 V off, where 0.25 was allowed and predicting no change gives 0.44. That supports a large change's direction, and not its size. The other quantities are unchecked. No measured shift was compared for Ga. No measured shift was compared for P.", "limits": "There is no silicon channel, gate metal or fixed charge, and the layer was put at the interface by hand. The potentials have no explicit long-range electrostatics. PET-MAD's energies favour large dipoles more than r²SCAN's do, so it probably exaggerates differences between layers. The slab's free faces can set its gap. The melt's height is fixed by an assumed volume for each oxide, which the added thickness mostly repeats.", "note": "This is one small glass. Its step scatters from glass to glass by 0.6 to 1.2 V, depending on the layer, so only the mean of many is a prediction. A state's shares are as the DFT code divides it among the atoms, and another division would give other shares.", "zero_of_the_shifts": "The blank only adds HfO₂ to HfO₂, which should shift nothing, yet its vacuum step lies 0.26 ± 0.05 V from that of the stack with no layer, for an unknown cause. So the zero of these shifts is unsure by about that much, and those from the blank were mostly more negative than the measured ones.", "threshold_shift_of_all_cells_V": {"mean": -0.287, "standard_error": 0.1, "cells": 124, "mean_from_the_stack_with_no_layer": -0.021}, "r2SCAN": {"vacuum_step_hafnia_less_silica_eV": -2.083, "slab_gap_eV": 3.507, "highest_filled_state_shares": {"O": 0.94, "Si": 0.0, "Hf": 0.05, "Ga": 0.01, "P": 0.0}, "lowest_empty_state_shares": {"O": 0.39, "Si": 0.0, "Hf": 0.6, "Ga": 0.0, "P": 0.0}, "threshold_shift_V": 0.854, "largest_force_left_eV_per_angstrom": 0.053, "dopants": {"Ga": {"effective_coordination_number": 3.65, "oxygen_bond_angstrom": 1.824, "share_of_its_oxygens_on_Si": 0.0, "share_of_its_oxygens_on_Hf": 0.33}, "P": {"effective_coordination_number": 3.88, "oxygen_bond_angstrom": 1.532, "share_of_its_oxygens_on_Si": 0.1, "share_of_its_oxygens_on_Hf": 0.52}}, "Si_O_Si_bridges": 47, "oxygens_on_one_Si": 2, "O_O_bonds": 0}, "structure_from_the_learned_potentials": {"cell_angstrom": [10.5, 10.5, 30.0], "elements": "O Si O O Si Si O O O O O Si O Si O Si O O Si O O O O Si Si O Si O Si O Si O O O Si Si O O Si O O O Si O Si O Si Si Si O O O Si Si O O O Si O O O O O O O Si O O O O O O O O O Hf Hf O O O O O O O O Hf O O O O O O O Hf O O O O O O Hf Hf O O O O Hf O Hf Hf O O O Hf Hf O O O O Hf O O O Hf O Hf O O O Hf Hf Hf O Hf O Hf O Hf Hf Hf Hf O O Hf O O O O O O Ga O O O O O O O P P O P O O P Ga O P P O", "tags": "10000011001001100010110110111100101010111001000100110000111000100000101021221112222212211222121221111221111112211112122111212222222222111122111111111111111111111111111111", "positions_angstrom": [[8.401, 9.486, 9.747], [5.124, 1.172, 6.35], [5.323, 3.706, 8.688], [8.865, 1.651, 6.053], [7.66, 2.62, 6.572], [10.136, 1.412, 7.023], [7.607, 1.546, 12.567], [3.692, 0.526, 10.485], [8.237, 4.099, 6.319], [4.528, 6.225, 8.694], [0.167, 8.656, 12.323], [8.641, 9.618, 8.18], [7.549, 8.554, 5.328], [3.466, 1.038, 12.019], [3.04, 2.588, 12.052], [0.167, 6.698, 8.714], [8.772, 8.165, 7.478], [3.753, 8.69, 9.155], [2.896, 9.994, 9.525], [9.89, 0.076, 7.901], [9.818, 4.207, 10.318], [4.954, 1.034, 12.675], [0.75, 8.021, 7.918], [9.745, 7.482, 11.68], [1.675, 9.196, 12.052], [2.434, 0.303, 8.214], [7.289, 8.76, 10.685], [8.175, 7.861, 11.682], [2.315, 3.569, 11.003], [3.34, 4.407, 10.107], [5.025, 7.752, 8.738], [9.002, 6.321, 5.51], [6.191, 1.818, 10.412], [10.246, 2.674, 8.052], [9.165, 1.94, 12.448], [6.013, 2.256, 8.885], [9.902, 1.125, 13.724], [3.163, 4.462, 7.291], [10.333, 2.76, 9.734], [1.355, 4.528, 11.877], [6.503, 9.889, 11.493], [3.552, 1.296, 5.97], [1.809, 5.321, 6.988], [2.29, 0.096, 12.666], [9.44, 5.14, 6.538], [1.423, 5.681, 8.541], [2.34, 0.419, 6.604], [10.238, 4.602, 11.88], [8.935, 7.883, 5.869], [7.305, 10.165, 7.455], [1.699, 9.399, 10.442], [8.242, 1.18, 15.659], [4.047, 4.688, 8.683], [1.264, 8.144, 6.369], [5.156, 1.198, 7.988], [0.493, 4.634, 6.268], [6.231, 7.903, 9.817], [6.314, 0.957, 11.791], [9.676, 1.7, 10.878], [9.471, 5.82, 8.015], [0.996, 1.225, 6.198], [10.416, 8.448, 5.465], [9.821, 6.051, 12.436], [2.024, 6.709, 6.122], [6.22, 2.295, 5.86], [6.49, 9.203, 6.407], [7.465, 2.416, 8.176], [5.609, 8.139, 7.263], [10.276, 7.164, 10.178], [2.268, 9.375, 6.081], [1.429, 2.648, 9.993], [5.518, 10.246, 5.672], [4.307, 5.115, 24.622], [1.042, 3.541, 19.021], [6.791, 10.364, 22.854], [8.266, 3.364, 24.241], [7.074, 6.938, 20.444], [3.728, 3.007, 19.34], [5.798, 7.272, 15.635], [1.541, 3.361, 22.855], [4.309, 8.613, 24.618], [6.788, 3.365, 22.858], [9.514, 3.372, 22.654], [4.309, 1.614, 24.619], [6.612, 5.126, 21.102], [5.676, 5.115, 23.149], [4.266, 10.366, 22.662], [6.274, 3.319, 19.224], [9.487, 3.488, 12.793], [1.541, 6.86, 22.858], [1.867, 1.609, 24.669], [9.561, 1.616, 24.607], [3.558, 4.74, 17.053], [0.428, 5.111, 23.14], [5.598, 6.876, 18.992], [7.121, 8.615, 24.67], [1.866, 5.108, 24.67], [6.337, 9.723, 15.077], [1.592, 1.646, 21.09], [6.012, 1.537, 21.059], [4.671, 8.785, 19.1], [0.431, 8.61, 23.138], [4.263, 6.866, 22.663], [7.556, 8.546, 17.4], [5.96, 8.605, 20.986], [9.047, 10.412, 18.0], [1.984, 10.284, 20.467], [8.528, 1.464, 20.574], [6.997, 0.031, 16.855], [0.431, 1.61, 23.137], [7.122, 1.613, 24.668], [3.684, 0.138, 19.358], [0.516, 8.604, 17.495], [7.486, 10.37, 20.785], [2.252, 3.565, 20.626], [1.867, 8.612, 24.669], [3.276, 8.488, 20.508], [6.79, 6.864, 22.859], [1.544, 10.361, 22.852], [5.141, 1.592, 19.086], [1.4, 6.438, 16.675], [0.844, 8.691, 21.041], [9.56, 5.116, 24.614], [7.508, 3.21, 20.73], [9.561, 8.612, 24.61], [8.267, 6.862, 24.242], [4.261, 3.369, 22.664], [9.514, 6.865, 22.653], [7.119, 5.114, 24.672], [3.012, 3.36, 24.248], [8.267, 10.362, 24.239], [5.678, 1.613, 23.147], [9.517, 10.364, 22.653], [3.014, 10.36, 24.245], [6.36, 10.272, 19.066], [7.194, 6.499, 16.945], [8.5, 8.675, 20.262], [2.094, 6.844, 20.763], [3.013, 6.86, 24.248], [5.679, 8.614, 23.147], [9.214, 8.274, 18.425], [8.262, 6.535, 18.848], [1.022, 5.114, 21.16], [4.75, 4.768, 18.551], [3.385, 5.41, 20.141], [0.972, 6.856, 19.064], [9.679, 2.199, 18.126], [2.985, 7.935, 17.942], [0.915, 0.426, 18.708], [3.322, 6.397, 14.412], [10.337, 5.475, 15.922], [6.239, 4.89, 17.226], [8.906, 6.507, 16.016], [9.148, 3.981, 19.779], [9.834, 4.533, 17.459], [1.658, 8.357, 14.827], [4.987, 9.235, 16.984], [5.731, 1.457, 17.23], [10.083, 3.659, 18.634], [9.463, 0.438, 15.078], [4.126, 8.774, 14.538], [1.547, 7.508, 17.763], [1.038, 4.556, 14.987], [9.35, 9.483, 15.042], [10.287, 0.806, 17.785], [2.574, 5.24, 15.662], [2.752, 8.039, 12.586], [2.848, 7.829, 14.159], [5.307, 8.704, 15.554], [0.139, 0.843, 16.251]]}, "structure_after_r2SCAN": {"cell_angstrom": [10.5, 10.5, 30.0], "elements": "O Si O O Si Si O O O O O Si O Si O Si O O Si O O O O Si Si O Si O Si O Si O O O Si Si O O Si O O O Si O Si O Si Si Si O O O Si Si O O O Si O O O O O O O Si O O O O O O O O O Hf Hf O O O O O O O O Hf O O O O O O O Hf O O O O O O Hf Hf O O O O Hf O Hf Hf O O O Hf Hf O O O O Hf O O O Hf O Hf O O O Hf Hf Hf O Hf O Hf O Hf Hf Hf Hf O O Hf O O O O O O Ga O O O O O O O P P O P O O P Ga O P P O", "tags": "10000011001001100010110110111100101010111001000100110000111000100000101021221112222212211222121221111221111112211112122111212222222222111122111111111111111111111111111111", "positions_angstrom": [[8.397, 9.479, 9.749], [5.124, 1.172, 6.35], [5.323, 3.706, 8.688], [8.865, 1.651, 6.053], [7.66, 2.62, 6.572], [10.136, 1.412, 7.023], [7.558, 1.603, 12.527], [3.686, 0.499, 10.486], [8.237, 4.099, 6.319], [4.528, 6.225, 8.694], [0.099, 8.693, 12.267], [8.641, 9.618, 8.18], [7.549, 8.554, 5.328], [3.443, 0.994, 12.017], [2.995, 2.54, 12.051], [0.167, 6.698, 8.714], [8.772, 8.165, 7.478], [3.753, 8.69, 9.155], [2.887, 9.989, 9.508], [9.89, 0.076, 7.901], [9.828, 4.234, 10.267], [4.927, 1.012, 12.68], [0.75, 8.021, 7.918], [9.711, 7.476, 11.666], [1.604, 9.182, 11.943], [2.434, 0.303, 8.214], [7.281, 8.756, 10.682], [8.135, 7.814, 11.667], [2.309, 3.534, 10.987], [3.338, 4.367, 10.095], [5.025, 7.752, 8.738], [9.002, 6.321, 5.51], [6.147, 1.81, 10.407], [10.246, 2.674, 8.052], [9.111, 1.959, 12.321], [6.013, 2.256, 8.885], [9.902, 1.047, 13.469], [3.163, 4.462, 7.291], [10.32, 2.776, 9.698], [1.362, 4.534, 11.824], [6.509, 9.893, 11.493], [3.552, 1.296, 5.97], [1.809, 5.321, 6.988], [2.29, 0.006, 12.641], [9.44, 5.14, 6.538], [1.423, 5.681, 8.541], [2.34, 0.419, 6.604], [10.25, 4.609, 11.82], [8.935, 7.883, 5.869], [7.305, 10.165, 7.455], [1.616, 9.457, 10.354], [8.196, 1.03, 15.367], [4.047, 4.688, 8.683], [1.264, 8.144, 6.369], [5.156, 1.198, 7.988], [0.493, 4.634, 6.268], [6.219, 7.907, 9.818], [6.278, 0.954, 11.783], [9.577, 1.721, 10.758], [9.471, 5.82, 8.015], [0.996, 1.225, 6.198], [10.416, 8.448, 5.465], [9.866, 6.05, 12.416], [2.024, 6.709, 6.122], [6.22, 2.295, 5.86], [6.49, 9.203, 6.407], [7.465, 2.416, 8.176], [5.609, 8.139, 7.263], [10.252, 7.166, 10.167], [2.268, 9.375, 6.081], [1.402, 2.615, 10.001], [5.518, 10.246, 5.672], [4.022, 4.951, 24.045], [0.91, 3.436, 18.449], [6.506, 10.2, 22.278], [7.981, 3.2, 23.664], [6.846, 6.774, 19.942], [3.628, 2.854, 18.857], [5.928, 6.983, 15.089], [1.256, 3.197, 22.279], [4.024, 8.449, 24.042], [6.503, 3.201, 22.282], [9.229, 3.209, 22.077], [4.024, 1.45, 24.042], [6.302, 4.924, 20.496], [5.391, 4.951, 22.572], [3.982, 10.202, 22.085], [6.192, 3.038, 18.612], [9.475, 3.489, 12.717], [1.256, 6.697, 22.281], [1.582, 1.445, 24.092], [9.276, 1.452, 24.031], [3.561, 4.617, 16.63], [0.143, 4.948, 22.564], [5.366, 6.715, 18.583], [6.836, 8.451, 24.093], [1.581, 4.945, 24.094], [6.35, 9.464, 14.656], [1.466, 1.495, 20.56], [5.777, 1.354, 20.496], [4.45, 8.576, 18.593], [0.146, 8.446, 22.562], [3.978, 6.702, 22.086], [7.696, 8.251, 16.938], [5.696, 8.471, 20.457], [8.958, 10.197, 17.706], [1.865, 10.104, 20.012], [8.32, 1.297, 20.085], [6.968, -0.252, 16.432], [0.146, 1.446, 22.561], [6.837, 1.449, 24.092], [3.532, -0.061, 18.842], [0.287, 8.396, 16.88], [7.254, 10.209, 20.272], [2.111, 3.412, 20.077], [1.582, 8.448, 24.092], [3.038, 8.302, 20.035], [6.505, 6.7, 22.282], [1.259, 10.198, 22.276], [4.967, 1.385, 18.478], [1.199, 6.146, 16.141], [0.538, 8.548, 20.402], [9.275, 4.952, 24.038], [7.321, 3.026, 20.18], [9.276, 8.449, 24.033], [7.982, 6.698, 23.666], [3.976, 3.206, 22.087], [9.229, 6.701, 22.077], [6.834, 4.95, 24.095], [2.727, 3.196, 23.671], [7.983, 10.199, 23.662], [5.394, 1.45, 22.57], [9.232, 10.201, 22.077], [2.729, 10.196, 23.668], [6.217, 10.046, 18.52], [7.374, 6.254, 16.356], [8.232, 8.474, 19.943], [1.826, 6.657, 20.147], [2.728, 6.696, 23.671], [5.394, 8.451, 22.57], [9.228, 8.059, 18.249], [8.179, 6.354, 18.457], [0.797, 4.943, 20.601], [4.74, 4.636, 18.119], [3.157, 5.264, 19.612], [0.615, 6.692, 18.472], [9.587, 1.986, 17.709], [2.719, 7.671, 17.505], [0.837, 0.196, 18.279], [3.214, 6.145, 13.991], [10.242, 4.98, 15.315], [6.254, 4.819, 16.871], [8.774, 5.915, 15.079], [9.013, 3.79, 19.3], [9.578, 4.32, 16.953], [1.821, 8.233, 14.648], [4.94, 8.813, 16.501], [5.593, 1.125, 16.653], [9.928, 3.48, 18.139], [9.393, 0.286, 14.743], [4.235, 8.44, 14.008], [1.298, 7.293, 17.148], [1.093, 4.046, 14.651], [9.202, 9.349, 14.61], [10.18, 0.584, 17.411], [2.516, 4.971, 15.256], [2.608, 7.899, 12.287], [2.858, 7.618, 13.818], [5.367, 8.381, 15.072], [0.068, 0.599, 15.896]]}, "run_times": ["melt and quench of 2 cells with the learned potential PET-MAD, 64 runs (170 atoms): 2,056 to 5,456 s each on 4 vCPUs (AMD EPYC, Intel Xeon).", "r²SCAN relaxation, 127 runs (170 atoms): 117 to 1,226 s each on 16 vCPUs (AMD EPYC, Intel Xeon).", "HSE06 single point, 4 runs (170 atoms): 515 to 1,251 s each on 16 vCPUs (AMD EPYC, Intel Xeon)."]}